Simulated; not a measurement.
{"formula": "MgZr2Ti", "space_group": "P4/mmm", "property": "electric field gradients and quadrupole couplings", "method": {"name": "r²SCAN", "program": "dft", "known_error": "In our tests on 74 crystals, 83 quadrupole couplings of various elements lay typically 10% from the measured ones, and within 25% four times in five, though small ones can be far off."}, "notes": ["The gradients are for atoms at rest. Vzz is the tensor's principal value of largest size. A coupling is the size of eQVzz/h, for the isotope's tabulated quadrupole moment Q (Stone, IAEA, INDC(NDS)-0833, 2021)."], "caution": "Some of these results are doubtful; see the notes after them.", "values": {"sites": {"Mg": {"Vzz_1e21_V_per_m2": -1.65, "asymmetry": 0.0, "isotope": "25Mg", "quadrupole_coupling_size_MHz": 7.92, "highest_NQR_line_MHz": 2.38}, "Zr": {"Vzz_1e21_V_per_m2": -3.88, "asymmetry": 0.0, "isotope": "91Zr", "quadrupole_coupling_size_MHz": 16.5, "highest_NQR_line_MHz": 4.96}, "Ti": {"Vzz_1e21_V_per_m2": -0.08, "asymmetry": 0.0, "Vzz_axis": "along c", "isotope": "49Ti", "quadrupole_coupling_size_MHz": 0.458, "highest_NQR_line_MHz": 0.098}}}, "structure": {"cell": {"a": 3.036, "c": 9.397}, "sites": [["Mg", "1a", 0, 0, 0], ["Zr", "2h", 0.5, 0.5, 0.2764], ["Ti", "1b", 0, 0, 0.5]], "relaxed_in": "r²SCAN", "starting_structure": "a calculated one from the Alexandria database"}, "ground_state": {"method": "r²SCAN", "program": "dft", "energy_above_hull_meV_per_atom": 18, "magnetic_order": "none"}, "notes_on_the_results": {"notes": ["At Ti, a coarser mesh of k-points changes the gradient by 13%.", "At Mg and Zr, a coarser mesh of k-points may change the gradient by up to a quarter, or by 0.04 × 10²¹ V/m² where it is small."]}, "run_times": {"this_property": ["r²SCAN single point with electric field gradients (4 atoms, 11,664 k-points): 12 s on 16 vCPUs (AMD EPYC).", "r²SCAN single point with electric field gradients (4 atoms, 4,332 k-points): 20 s on 4 vCPUs (AMD EPYC).", "Together these used 4.5 vCPU-minutes."]}}